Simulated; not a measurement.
{"film": "amorphous Ga–Zn oxide (Ga:Zn = 2:1)", "defect": "one H in an oxygen vacancy", "method": "Plane-wave PAW DFT in VASP 6.6.1, with the potentials In_d, Ga_d_GW, Zn, O and H, at 450 eV, in a periodic amorphous cell of about 72 metal atoms, made self-consistent at the one k-point (¼, ¼, ¼). Each run begins with a rough one in PBEsol, which in a charged cell gives a BRMIX warning, as it starts from neutral atoms. Every run is a single point at a structure that r²SCAN relaxed in our DFT code, in a cell that a learned potential had quenched. A defect's structure is a minimum from a search about one site. It needn't be the lowest there, nor its charge the stable one. The cell has one defect for about 100 O, and a uniform background cancels any charge. Its O are matched to the perfect film's by the least movement, which also names any vacant site, and a distance from the defect is from the nearest of that site and its H. r²SCAN and LAK are meta-GGAs, and HSE06 is a screened hybrid. A hyperfine coupling, as ESR or ENDOR sees it, is between the cell's one unpaired electron and a nucleus, with the atoms at rest, scalar relativity and no spin–orbit coupling. It has an isotropic (Fermi contact) part and a dipolar one, and its principal values include both. The core's polarisation is included for O, and left out for the metals. The nuclear g-factors are 5.586 for ¹H, −0.758 for ¹⁷O, 1.231 for ¹¹⁵In, 1.344 for ⁶⁹Ga and 0.350 for ⁶⁷Zn, from PySCF's table. An atom's spin is that within its own sphere, so the atoms' spins add up to less than one, and H's small sphere holds only about 37% of a neutral H atom's. The spread is the share of the atoms over which the spin lies, by the participation ratio of their spins' sizes. The pattern's standard deviation is that in field of all the ESR lines together, resolved splittings included, from the couplings of all the cell's In, Ga and H, taken as those isotopes, over all directions, at a g of 2 and in a much greater field. It isn't one line's width, and where one nucleus gives most of it, ESR may see separate lines. In, Ga and Zn count as bonded to O within 2.65, 2.35 and 2.5 Å, and to H within 2.45, 2.2 and 2.25, and H to O within 1.3.", "film's_making": "The film is modelled by 8 cubic, periodic and stoichiometric cells of 168 atoms, with no surface and no hydrogen of their own. A learned potential cooled each from a melt, at 10 K/ps from 1,900 to 700 K, at no pressure. r²SCAN relaxed the cells to zero pressure, though a cube keeps a shear stress of about 1 GPa, and aged them: it put a vacancy (neutral, and +2) or a proton at each O, or a hydride beside each metal atom, relaxed, undid that and relaxed again, and kept any form that was over 0.04 eV lower with no O–O or metal–metal bond. A wider search can still find lower ones. A sputtered or ALD film isn't made so, and its structure may differ.", "known_errors": "Such a form is almost never the stable one, and many sites have none. Of about 2,100, 99% lay over the mean of the two neighbouring charges in HSE06, and a neutral H atom by 1.7 to 3.2 eV. In eight small radicals in r²SCAN, each element's largest principal values were on average within 3% of those of PySCF with all electrons. In another, whose spin lies in a p orbital of O, r²SCAN's isotropic part there was 50% too large, and HSE06's 4%. At a Zn with spin in its d shell, the core's term that is left out can exceed the isotropic coupling. In six defects' cells in r²SCAN, four k-points moved the largest isotropic coupling by at most 3%, though in three the gap closed, so a larger cell, which wasn't tried, might not hold the electron so. LAK's and HSE06's values are at r²SCAN's structure, and would differ at their own. No second code has repeated a film.", "lab_check": "Against the largest principal values at ten nuclei, of interstitial Zn in ZnSe, H in CaF₂, muonium in MgO and the radicals ZnH, GaO and InO, HSE06's median miss was 5%, with eight within 30%, which passes our bars of 15% and three quarters. r²SCAN's was 5%, and LAK's 6%. But the only Ga and In among them, in GaO and InO, were 46 and 68% too small in HSE06, 30 and 44% in r²SCAN, and 10 and 12% in LAK. We found no measured coupling of a vacancy, or in a film.", "series": "Hyperfine couplings: single H atoms in oxygen vacancies in amorphous Ga–Zn oxide (Ga:Zn = 2:1)", "cell": {"name": "cell 1, site 114", "atoms_with_no_defect": "Ga48 Zn24 O96", "side_Å": 12.83, "film's_density_g/cm³": 5.08}, "charge": "0", "hydrogen_is": "H on metal", "metals_about_the_vacant_site_in_the_perfect_film": "Ga3", "atoms_within_4_Å_of_the_defect_or_described_below,_by_their_numbers_in_this_cell,_xyz_in_Å": "the vacant site: 0.68 0.12 0.40; H 167: 0.00 0.00 0.00; Ga 20: -0.78 -1.27 0.70; Ga 32: 1.89 -0.24 1.56; Ga 45: 0.51 1.68 -0.36; O 86: 0.66 -1.71 1.84; O 147: -0.76 -2.16 -0.93; O 84: -1.12 2.13 0.65; O 159: 2.08 1.08 -1.50; O 109: -0.41 1.54 -2.04; O 139: -1.77 -0.24 1.99; O 108: 2.06 0.64 3.14; Zn 58: 0.91 -2.32 -1.96; O 149: 1.25 3.31 0.19; Ga 30: -1.58 1.61 2.37; O 133: 3.64 -0.93 1.44; O 136: 2.56 -2.23 -1.02; Ga 33: 1.04 0.99 -3.06; O 161: 0.89 -0.85 -3.36; O 91: 4.11 1.72 0.32; O 112: -0.24 2.27 3.45; O 102: -2.26 -2.82 1.39; Ga 27: 3.91 1.33 -1.46; Ga 37: -2.43 3.14 -0.17; Zn 60: 3.09 3.27 0.85; Ga 21: 4.01 -2.50 2.36", "electrons": "one more than O²⁻, OH⁻, H⁻ and H₂ need", "spin's_spread": {"r²SCAN": 0.029, "LAK": 0.029, "HSE06": 0.027}, "atom_with_the_most_spin_in_its_sphere": {"r²SCAN": "Ga 32", "LAK": "Ga 32", "HSE06": "Ga 32"}, "nuclei,_which_are_any_H_and_the_atoms_with_the_most_spin_or_contact_density": [{"nucleus": "¹H of atom 167", "neighbours_(and_how_many_O_each_metal_has)": "Ga at 1.65 Å (4 O), Ga at 1.79 Å (4 O); nearest O at 2.47 and 2.49 Å", "spin_in_s,_p_and_d": {"r²SCAN": "0.033 0.003 0.000", "LAK": "0.031 0.003 0.000", "HSE06": "0.031 0.003 0.000"}, "isotropic_coupling_MHz": {"r²SCAN": 134, "LAK": 124, "HSE06": 124}, "principal_values_MHz": {"r²SCAN": [125, 129, 147], "LAK": [116, 119, 137], "HSE06": [115, 119, 137]}}, {"nucleus": "⁶⁹Ga of atom 32", "neighbours": "O at 1.82, 1.88 and 1.94 Å; nearest metal Ga at 2.98 Å", "from_the_defect_Å": 1.71, "in_the_perfect_film": "O at 1.79, 1.84, 1.84 and 1.91 Å; nearest metal Ga at 2.77 Å", "moved_from_there_Å": 0.27, "spin_in_s,_p_and_d": {"r²SCAN": "0.155 0.119 0.002", "LAK": "0.161 0.120 0.000", "HSE06": "0.159 0.121 0.005"}, "isotropic_coupling_MHz": {"r²SCAN": 3059, "LAK": 3209, "HSE06": 3099}, "principal_values_MHz": {"r²SCAN": [2985, 2987, 3206], "LAK": [3129, 3132, 3366], "HSE06": [3022, 3025, 3250]}}, {"nucleus": "¹⁷O of atom 108", "neighbours_(and_how_many_O_each_metal_has)": "Ga at 1.82 Å (3 O), Zn at 1.89 Å (4 O), Ga at 1.95 Å (5 O)", "from_the_defect_Å": 3.1, "in_the_perfect_film": "Ga at 1.79 Å (4 O), Zn at 1.90 Å (4 O), Ga at 1.96 Å (5 O)", "moved_from_there_Å": 0.1, "spin_in_s,_p_and_d": {"r²SCAN": "0.007 0.076 0.000", "LAK": "0.007 0.079 0.000", "HSE06": "0.007 0.072 0.000"}, "isotropic_coupling_MHz": {"r²SCAN": -62.9, "LAK": -65.1, "HSE06": -61.3}, "principal_values_MHz": {"r²SCAN": [-47.3, -47.5, -94.0], "LAK": [-49.8, -50.3, -95.3], "HSE06": [-46.1, -46.4, -91.4]}}, {"nucleus": "⁶⁹Ga of atom 20", "neighbours": "O at 1.85, 1.89, 1.92 and 2.24 Å; H at 1.65 Å; nearest metal Ga at 2.88 Å", "from_the_defect_Å": 1.65, "in_the_perfect_film": "O at 1.83, 1.87, 1.88 and 1.90 Å; nearest metal Ga at 2.77 Å", "moved_from_there_Å": 0.19, "spin_in_s,_p_and_d": {"r²SCAN": "0.023 0.026 0.006", "LAK": "0.022 0.025 0.006", "HSE06": "0.022 0.026 0.007"}, "isotropic_coupling_MHz": {"r²SCAN": 449, "LAK": 421, "HSE06": 428}, "principal_values_MHz": {"r²SCAN": [429, 432, 486], "LAK": [401, 404, 458], "HSE06": [408, 411, 465]}}, {"nucleus": "¹⁷O of atom 133", "neighbours_(and_how_many_O_each_metal_has)": "Ga at 1.85 Å (4 O), Ga at 1.87 Å (4 O), Ga at 1.88 Å (3 O)", "from_the_defect_Å": 3.3, "in_the_perfect_film": "Ga at 1.84 Å (4 O), Ga at 1.87 Å (4 O), Ga at 1.88 Å (4 O)", "moved_from_there_Å": 0.08, "spin_in_s,_p_and_d": {"r²SCAN": "0.005 0.025 0.000", "LAK": "0.005 0.028 0.000", "HSE06": "0.006 0.025 0.000"}, "isotropic_coupling_MHz": {"r²SCAN": -50.5, "LAK": -50.3, "HSE06": -49.8}, "principal_values_MHz": {"r²SCAN": [-44.9, -45.2, -61.5], "LAK": [-44.6, -44.8, -61.5], "HSE06": [-44.1, -44.4, -60.8]}}, {"nucleus": "⁶⁹Ga of atom 45", "neighbours": "O at 1.87, 1.93, 1.98 and 2.02 Å; H at 1.79 Å; nearest metal Ga at 2.83 Å", "from_the_defect_Å": 1.74, "in_the_perfect_film": "O at 1.86, 1.86, 1.90, 2.00 and 2.04 Å; nearest metal Ga at 2.83 Å", "moved_from_there_Å": 0.14, "spin_in_s,_p_and_d": {"r²SCAN": "0.005 0.011 0.010", "LAK": "0.003 0.009 0.010", "HSE06": "0.005 0.013 0.010"}, "isotropic_coupling_MHz": {"r²SCAN": 100, "LAK": 62, "HSE06": 99}, "principal_values_MHz": {"r²SCAN": [85, 87, 128], "LAK": [46, 48, 91], "HSE06": [84, 85, 129]}}, {"nucleus": "⁶⁹Ga of atom 21", "neighbours": "O at 1.82, 1.83, 1.83 and 1.85 Å; nearest metal Zn at 3.03 Å", "from_the_defect_Å": 4.66, "in_the_perfect_film": "O at 1.82, 1.83, 1.83 and 1.87 Å; nearest metal Zn at 3.00 Å", "moved_from_there_Å": 0.09, "spin_in_s,_p_and_d": {"r²SCAN": "0.002 0.002 0.001", "LAK": "0.002 0.002 0.001", "HSE06": "0.002 0.002 0.001"}, "isotropic_coupling_MHz": {"r²SCAN": 44.5, "LAK": 40.0, "HSE06": 37.2}, "principal_values_MHz": {"r²SCAN": [42.5, 42.9, 48.0], "LAK": [37.9, 38.3, 43.8], "HSE06": [35.2, 35.6, 40.7]}}], "ESR_pattern's_standard_deviation_mT": {"whole": {"r²SCAN": 123.7, "LAK": 129.4, "HSE06": 125.1}, "without_the_nucleus_that_adds_most": {"r²SCAN": 18.8, "LAK": 17.4, "HSE06": 17.9}}, "run_times": ["r²SCAN single point with spin, and hyperfine couplings, in VASP (168 atoms): 1,669 s on 16 vCPUs (AMD EPYC).", "LAK single point with spin, and hyperfine couplings, in VASP (168 atoms): 1,976 s on 16 vCPUs (AMD EPYC).", "HSE06 single point with spin, and hyperfine couplings, in VASP (168 atoms): 3,504 s on 32 vCPUs (AMD EPYC)."]}